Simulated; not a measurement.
{"formula": "Sc4Ir3Zn", "space_group": "R-3m", "property": "optical response and colour of a metal", "method": {"name": "r²SCAN", "program": "dft", "known_error": "In our tests on 21 metals, its reflectance near 633 nm missed the measured one by 4 percentage points in the median, but by 19 to 28 in copper, TiN and AuAl₂, and in an earlier test by 38 in VN."}, "notes": ["The spectrum is that of independent particles, without local fields or spin–orbit coupling. The free electrons' damping isn't calculated, but taken as 0.1 eV. The transitions between bands are smeared by 0.1 eV, and their lifetimes, which would smooth peaks and dips, are left out.", "A reflectance is a flat surface's at normal incidence, and the colour is that of its mirror reflection in daylight. They and ε are means over polarisations. The film is free-standing and has that mean ε, and the sunlight is AM1.5G. The sphere is far smaller than the wavelength, and a value for a range is a mean over photon energy. The dip is the lowest clear local minimum from 390 to 750 nm, and its place is only rough.", "The lowest plasmon is taken as the first energy at which ε₁ rises through zero with an ε₂ under 2, or under 5 if that zero is sharp. The strongest peak of energy loss can lie far higher. Over 8 eV ε₁ often grazes zero, so the plasmon can be many eV wide, and another zero could have counted. Its energy hasn't been tested against measurement."], "caution": "The crystal's structure or ground state is in some doubt; see the notes after the results.", "values": {"unscreened_plasma_energy_of_free_electrons_eV": 3.9, "least_unscreened_plasma_energy_over_polarisations_eV": 3.77, "polarisation_of_plasmon_and_onset": "none, as they are those of the mean ε", "lowest_plasmon_eV": 13.36, "interband_onset_eV": null, "reflectance_percent": {"450 nm": 33, "550 nm": 51, "633 nm": 60, "650 nm": 62}, "permittivity_at_633_nm": {"ε1": -6.8, "ε2": 13}, "dip_in_reflectance": {"wavelength_nm": 430, "reflectance_percent": 31}, "interband_ε2": {"0.5 eV": 52, "0.75 eV": 34, "1 eV": 53, "1.25 eV": 48, "1.5 eV": 31, "2 eV": 13, "3 eV": 8.1, "5 eV": 14}, "plasmonic_quality_−ε1/ε2_at_633_nm": 0.51, "colour_CIELAB": {"L*": 76, "a*": 2, "b*": 19, "C*": 19}, "sunlight_absorbed_by_an_opaque_piece_percent": 41, "daylight_through_a_10_nm_film_percent": 37, "width_of_hyperbolic_range_eV": 0.0, "absorption_of_a_small_sphere_in_water_um2_per_um3": {"400 to 700 nm": 21, "700 to 1350 nm": 3.8}, "mean_interband_ε2_from_800_to_2500_nm": 43}, "structure": {"cell": {"a": 4.565, "c": 22.512}, "sites": [["Sc", "6c", 0, 0, 0.1231], ["Sc", "6c", 0, 0, 0.3735], ["Ir", "3a", 0, 0, 0], ["Ir", "6c", 0, 0, 0.2489], ["Zn", "3b", 0, 0, 0.5]], "relaxed_in": "r²SCAN", "starting_structure": "a guess, made by putting other elements into another crystal's structure, and relaxing or resizing it with learned potentials"}, "ground_state": {"method": "r²SCAN", "program": "dft", "energy_above_hull_meV_per_atom": 0, "magnetic_order": "none"}, "notes_on_the_results": {"notes": ["The free electrons' plasma energy is 3.90 eV (4.0 across c and 3.8 along c). The mean ε₁ first rises through zero at 0.72 eV, but with an ε₂ of 37 that is too damped to count as a plasmon. The lowest zero that is sharp, or has little loss, is the plasmon at 13.36 eV.", "Up to 8 eV, the mean ε₂ of the transitions between bands has local peaks of 58 at 1.1 eV and 19 at 4.6 eV. It is already over 1 at 0.3 eV, the lowest energy that is looked at, so no onset is given. A clear window, in which it stays under 1 just above the plasmon, is looked for only where the plasmon lies under 5 eV.", "Between 0.5 and 5 eV, a small sphere of it in water absorbs with its most prominent peak at 2.61 eV, where its cross-section for each volume is 27 μm² per μm³ and ε is −0.50 + 8.7i for the polarisation that absorbs most. By 5 eV that cross-section has risen further, to 38. The sphere's plasmon needs ε₁ near −3.5 and a small ε₂.", "From 2.52 eV to 2.67 eV, ε₁ is negative for one polarisation and positive for another, and that is the widest of several such stretches. But to count as hyperbolic it has to be larger in size than ε₂ in both, and no such range is 0.05 eV wide. Within that stretch it comes nearest at 2.59 eV, where ε is 0.61 + 8.2i across c and −0.66 + 8.9i along c.", "The remaining notes are on the crystal's structure and ground state.", "Learned potentials relaxed some other structures of this formula and put them higher, and DFT didn't calculate them, so one may still be lower."]}, "run_times": {"this_property": ["r²SCAN single point with independent-particle optics (8 atoms, 500 k-points, 76 empty bands, k·p interpolation between the k-points): 35 min on 4 vCPUs (AMD EPYC)."]}}